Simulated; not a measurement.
{"what": "The least recoil energy that knocks Si(OH) off a surface, as in sputtering and in the ion step of plasma atomic layer etching", "surface": "Si₀.₅Ge₀.₅(100), with OH on each dimer's Si and H on its Ge, on alternate sides of the row", "kick": "It's given to the group Si(OH), led by its Si, along the outward normal. All its atoms get the same velocity, whereas a real collision usually hits one. Of a recoil of the Si alone, only 62% would be the motion of the group as a whole, so its threshold could be quite different.", "series": "Other records change the material, its ending, the modifier, its coverage, the kicked atoms or the angle.", "method": "Born–Oppenheimer molecular dynamics in plane-wave PAW DFT, with r²SCAN in VASP, a cutoff of 400 eV and no dipole correction. It has a shifted 2×2 mesh, Gaussian smearing of 0.08 eV, whose free energy it follows, and the PAW files Ge, H, O and Si.", "search": "The kicked atoms are given one common velocity, and the rest start still, at 0 K. Velocity Verlet moves them on VASP's forces, with no thermostat and a time step that keeps each move under about 0.1 Å. As bonds stretch, the electrons are solved again from spin-polarised starts, and a lower state is taken. A trial near the threshold then goes back to about where that state became the lower. The energy that it still gains is added to the outward motion of the kicked atoms and their ligands. A trial ends once the leading atom has turned back, or has come clear, with whatever it carries, by 2.5 Å more than the covalent radii's sum and at least 4 Å, or by 0.8 Å less once it's over the whole slab and pulled by under 0.2 eV/Å. One that does neither in 1.6 ps or 700 steps, or that nears the slab's next image, counts as not leaving. One that is clear counts as leaving if it has energy to spare. That is its kinetic energy along the normal, less the binding that remains and the numerical drift of the total energy, of which a hot molecule, or one with atoms that weren't kicked, is charged only its rise's share. The binding comes from the slab and the fragment calculated apart, each neutral and as it stands. Kicks are tried until one that takes it off and one that doesn't lie within 6%. That assumes that a stronger kick never does less, which can fail where the atom runs into others or can take them with it. Where that seemed likely, a weaker kick was tried too.", "limits": "This is one site and one direction, and counts only the first flight. What leaves is taken to be neutral, and the electrons stay in their lowest state that was found. Their total spin is free to change, which a real flight may be too quick for, and would then cost more. There are no vibrations, which would spread the threshold, and no spin–orbit coupling, which would lower it for a heavy open-shell atom. It isn't the ion energy at which sputtering begins, since an ion passes on only part of its energy, and that has to be turned outwards.", "check_against_measurements": "Three thresholds in r²SCAN were checked against electron-beam damage. A threshold's largest part is the energy to free an atom, which was checked by 24 elements' cohesive energies, without zero-point or spin–orbit terms. In r²SCAN those are a mean of 0.36 eV (6%) off, and the differences between elements 0.51 eV (25%), of which 94% have the right sign. The three thresholds meet the marks that were set beforehand, and those differences miss theirs, of 20%. Neither check has a surface of this sort, so it's unchecked.", "slab": "Ge₂₈H₂₄O₄Si₂₈, over 122 Å². The slab was cut from the bulk crystal, with 7 atomic layers and an H-capped back. The lowest 2 layers and their H are held. The best arrangements from annealing with the learned potential PET-MAD-S were at most 0.01 eV lower in DFT. The alloy is one random arrangement, with each layer half Ge and every dimer Si–Ge, whereas Ge gathers at a real face. Its lattice is r²SCAN+rVV10's, from our DFT code. Its free atoms were relaxed in r²SCAN in VASP, to a largest force of 0.02 eV/Å.", "threshold_in_r²SCAN": {"eV": 8.19, "between_eV": [7.974, 8.413], "found": "as the middle of those two kicks, to within 2.7%", "the_Si_leaves_just_above_it_as": "Si(OH)", "ratio_to_the_frozen_removal_energy": 1.34, "note": "After a kick of 7.974 eV, Si(OH) turns back, with any bonds to the slab stretched far or broken. It then still has 1.1 eV of sideways motion, and wasn't followed further, so it might bounce off, and a kick under this threshold remove it in the end."}, "the_kicked_atoms": {"about": "In r²SCAN, before the kick. Bonds are judged by distance, up to 1.25 times the covalent radii's sum, but none is counted between a compound's cations, and only one for an H on a non-metal. Bader's charges scatter by about 0.1 e between like atoms, and divide a bond between the host's own atoms unreliably.", "kicked_mass_Da": 45.1, "depth_of_the_Si_under_the_highest_atom_Å": 2.18, "bonds_to_the_rest_Å": {"Si–Si": [2.35, 2.36], "Si–Ge": [2.47]}, "bonds_within_the_group_Å": {"Si–O": [1.66], "O–H": [0.96]}, "Bader_charges_e": {"the_kicked_Si": 0.92, "the_whole_group": 0.11, "mean_of_the_atoms_that_hold_it": {"Ge": 0.08, "Si": 0.2}}, "the_slab's_gap_on_these_k_points_eV": 1.52}, "frozen_removal_energy": {"about": "The energy to take the kicked atoms far away with every atom frozen, theirs and the slab's, as single points on the r²SCAN structure. The slab and the free atoms are each neutral, and each the lowest that a few starting spins led to. The other methods start from r²SCAN's electronic states, and only rVV10 has long-range dispersion. Nothing relaxes, so it's more than a desorption energy.", "eV": {"r²SCAN": 6.13, "r²SCAN+rVV10": 6.32, "PBEsol": 6.09, "RPBE": 5.32, "HSE06": 6.2}, "the_methods": "agree that it costs energy", "spread_eV": 1.0, "spread_%_of_r²SCAN's": 16.3, "moments_in_r²SCAN_μB": {"free Si(OH)": 1, "the slab that is left": 1.0}}, "trials_in_r²SCAN": [{"kick_eV": 7.974, "outcome": "the Si turned back, while still moving fast sideways", "after_fs": 234, "steps_calculated": 156, "highest_rise_of_the_group's_centre_Å": 4.12, "gained_by_changes_of_spin_state_eV": 0.06, "drift_of_the_total_energy_%_of_the_kick": 1.9}, {"kick_eV": 8.413, "outcome": "Si(OH) leaves", "after_fs": 157, "steps_calculated": 105, "highest_rise_of_the_group's_centre_Å": 4.43, "kinetic_energy_along_the_normal_eV": 0.54, "binding_that_remains_eV": 0.28, "spare_eV": 0.27, "gained_by_changes_of_spin_state_eV": 0.05, "drift_of_the_total_energy_%_of_the_kick": -0.1}, {"kick_eV": 8.876, "outcome": "Si(OH) leaves", "after_fs": 130, "steps_calculated": 87, "highest_rise_of_the_group's_centre_Å": 4.38, "kinetic_energy_along_the_normal_eV": 1.13, "binding_that_remains_eV": 0.31, "spare_eV": 0.81, "gained_by_changes_of_spin_state_eV": 0.06, "drift_of_the_total_energy_%_of_the_kick": 0.2}], "the_slowest_flight_that_left": {"about": "In r²SCAN, after the kick of 8.413 eV. The rise, the kinetic energy and the pull are along the normal, for the centre of mass of the kicked atoms with any ligands that hung on them, less any that have broken away. Their moment is that within the PAW spheres, which hold only part of it.", "columns": ["fs", "rise_Å", "kinetic_energy_eV", "the_cell's_potential_energy_eV", "pull_back_eV_per_Å", "moment_μB"], "rows": [[8.79, 0.52, 7.43, 0.97, 3.45, 0.0], [19.29, 1.06, 5.14, 3.0, 4.51, 0.0], [29.79, 1.5, 3.35, 4.58, 2.86, 0.0], [44.79, 2.02, 2.38, 5.38, 1.11, 0.02], [61.29, 2.52, 1.85, 5.59, 1.08, 0.0], [80.79, 3.02, 1.31, 5.91, 1.0, 0.0], [103.29, 3.51, 0.92, 6.32, 0.63, 0.16], [130.29, 4.0, 0.66, 6.42, 0.41, 0.18]], "hardest_pull_eV_per_Å": 4.56, "at_a_rise_of_Å": 0.99, "as_Si(OH)_comes_clear": {"angle_from_the_normal_deg": 39, "kinetic_energy_of_its_sideways_motion_eV": 0.36, "kinetic_energy_of_its_rotation_and_vibration_eV": 0.15, "kinetic_energy_of_the_slab_eV": 0.78, "largest_move_of_an_atom_of_the_slab_Å": 1.56}}, "tests_of_the_method": {"The frozen removal energy in r²SCAN on a Γ-centred 3×3 mesh": {"eV": 6.13, "difference_eV": 0.0, "difference_%": 0.0}}, "structure": {"about": "In Å, with atoms counted from 0.", "cell": [[11.067, 0.0, 0.0], [0.0, 11.067, 0.0], [0.0, 0.0, 25.2]], "symbols": ["Si", "Si", "Ge", "Si", "Ge", "Si", "Ge", "Ge", "Ge", "Si", "Ge", "Si", "Si", "Si", "Ge", "Ge", "Si", "Ge", "Ge", "Si", "Ge", "Si", "Si", "Ge", "Si", "Ge", "Si", "Ge", "Si", "Ge", "Ge", "Si", "Ge", "Si", "Si", "Ge", "Si", "Ge", "Ge", "Si", "Ge", "Si", "Si", "Ge", "Ge", "Ge", "Si", "Si", "Si", "Ge", "Si", "Ge", "Si", "Ge", "Si", "Ge", "H", "H", "H", "H", "H", "H", "H", "H", "H", "H", "H", "H", "H", "H", "H", "H", "O", "H", "H", "O", "H", "H", "O", "H", "H", "O", "H", "H"], "positions": [[8.3, 5.533, 2.959], [0.0, 8.3, 2.959], [8.3, 0.0, 2.959], [0.0, 2.767, 2.959], [2.767, 5.533, 2.959], [5.533, 8.3, 2.959], [2.767, 0.0, 2.959], [5.533, 2.767, 2.959], [9.683, 4.15, 4.343], [1.383, 6.917, 4.343], [9.683, 9.683, 4.343], [1.383, 1.383, 4.343], [4.15, 4.15, 4.343], [6.917, 6.917, 4.343], [4.15, 9.683, 4.343], [6.917, 1.383, 4.343], [0.049, 5.52, 5.708], [2.754, 8.275, 5.749], [0.003, 0.042, 5.769], [2.721, 2.81, 5.677], [5.539, 5.529, 5.73], [8.255, 8.302, 5.692], [5.547, 11.051, 5.719], [8.334, 2.739, 5.794], [1.363, 4.132, 7.137], [4.164, 6.915, 7.231], [1.402, 9.698, 7.075], [4.116, 1.39, 7.0], [6.94, 4.161, 7.08], [9.662, 6.905, 7.004], [6.904, 9.67, 7.176], [9.719, 1.398, 7.24], [2.726, 5.49, 8.628], [5.539, 8.304, 8.652], [2.773, 11.053, 8.378], [5.534, 2.78, 8.397], [8.284, 5.538, 8.385], [11.05, 8.329, 8.396], [8.341, 11.062, 8.649], [0.038, 2.768, 8.585], [4.215, 4.086, 9.984], [6.984, 6.841, 9.858], [4.087, 9.763, 9.856], [6.833, 1.431, 9.962], [9.641, 4.228, 9.886], [1.292, 6.982, 9.958], [9.768, 9.618, 9.945], [1.454, 1.293, 9.826], [6.045, 5.098, 11.154], [8.798, 7.778, 11.143], [5.005, 0.425, 11.144], [7.767, 3.331, 11.188], [10.534, 6.034, 11.178], [2.258, 8.891, 11.145], [0.489, 10.616, 11.096], [3.262, 2.164, 11.162], [7.483, 4.721, 2.046], [9.133, 6.326, 2.044], [0.831, 9.102, 2.049], [10.237, 7.505, 2.044], [7.467, 10.225, 2.018], [9.121, 0.841, 2.006], [10.257, 1.954, 2.036], [0.807, 3.582, 2.037], [3.584, 6.371, 2.0], [1.93, 4.685, 2.029], [6.342, 9.119, 2.042], [4.724, 7.488, 2.036], [1.928, 10.234, 2.017], [3.598, 0.842, 2.015], [6.372, 3.599, 2.017], [4.704, 1.916, 2.021], [5.567, 5.543, 12.68], [6.11, 6.191, 13.145], [8.359, 8.136, 12.584], [5.363, 10.929, 12.665], [5.916, 0.417, 13.228], [8.173, 2.979, 12.639], [10.866, 5.504, 12.715], [0.342, 6.066, 13.281], [2.658, 8.541, 12.598], [0.002, 11.069, 12.617], [0.577, 0.601, 13.109], [2.816, 2.489, 12.61]], "held_atoms": [0, 1, 2, 3, 4, 5, 6, 7, 8, 9, 10, 11, 12, 13, 14, 15, 56, 57, 58, 59, 60, 61, 62, 63, 64, 65, 66, 67, 68, 69, 70, 71], "kicked_atoms": [54, 81, 82], "direction_of_the_kick": [0, 0, 1], "moves_of_over_0.2_Å_by_the_end_of_the_trial_at_8.413_eV": {"Si 34": [-0.14, -0.17, 0.19], "Si 42": [-0.11, -0.17, 0.28], "Ge 45": [0.1, 0.22, 0.21], "Si 46": [0.23, 0.36, 0.18], "Si 47": [-0.28, -0.19, 0.05], "Ge 49": [0.19, 0.22, 0.05], "Ge 53": [0.22, -0.32, 0.81], "Si 54": [0.02, -0.49, 4.67], "Ge 55": [-0.24, -0.15, 0.05], "O 72": [0.2, 0.02, 0.05], "H 73": [-1.23, -0.29, -0.21], "H 74": [0.14, 0.14, 0.05], "H 79": [0.0, -1.25, -0.42], "H 80": [0.85, -1.21, -0.52], "O 81": [1.73, -1.46, 4.08], "H 82": [2.01, -1.62, 3.49], "H 83": [-0.2, -0.06, 0.04]}}, "run_times": ["r²SCAN relaxation in VASP (84 atoms): 767 s on 32 vCPUs (Intel Xeon).", "single point in VASP (r²SCAN), 6 runs (81 to 84 atoms): 78 to 695 s each on 32 vCPUs (AMD EPYC).", "single points of a free atom or molecule in VASP, in several spin states (r²SCAN), 3 runs (3 atoms): 38 to 57 s each on 16 vCPUs (AMD EPYC, Intel Xeon).", "a leg of a r²SCAN trajectory in VASP, 9 runs (84 atoms): 1,096 to 4,711 s each on 32 vCPUs (AMD EPYC, Intel Xeon).", "single points in VASP (r²SCAN, r²SCAN+rVV10, PBEsol, RPBE), 2 runs (81 to 84 atoms): 208 to 560 s each on 32 vCPUs (AMD EPYC).", "single points of a free atom or molecule in VASP, in several spin states (r²SCAN, r²SCAN+rVV10, PBEsol, RPBE) (3 atoms): 81 s on 16 vCPUs (AMD EPYC).", "r²SCAN single point in VASP, with Bader's charges by critic2 (84 atoms): 205 s on 32 vCPUs (AMD EPYC).", "single points in VASP (r²SCAN, HSE06), 2 runs (81 to 84 atoms): 1,173 to 2,329 s each on 32 vCPUs (AMD EPYC).", "single points of a free atom or molecule in VASP, in several spin states (r²SCAN, HSE06) (3 atoms): 44 s on 16 vCPUs (Intel Xeon)."]}